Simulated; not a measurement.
{"formula": "PbMo6S8", "space_group": "R-3", "property": "plasma frequency and Fermi velocity", "method": {"name": "r²SCAN", "program": "The DFT code and BoltzTraP2 26.3.1", "known_error": "In our tests on 28 metals, its plasma frequencies missed the measured ones by 13% in the median and were mostly too high, most of all in the magnets Fe and FeSn, at 1.7 and 2.6 times the measured."}, "notes": ["BoltzTraP2 interpolated the bands from 482 irreducible k-points. The sums over the Fermi surface are at 300 K, without spin–orbit coupling, averaged over magnetic domains. The plasma frequency is Drude's, unscreened. All electrons are taken to have one mean free path λ, which isn't calculated. Correlations that make electrons heavier are left out.", "These are the figures of the magnetic order that is given, and can change much with that order."], "values": {"plasma_frequency_eV": 0.81, "rms_fermi_velocity_1e5_m_per_s": 1.21, "resistivity_times_mean_free_path_1e-16_ohm_m2": 97.0, "lowest_plasma_frequency_eV": 0.78, "highest_plasma_frequency_eV": 0.87, "resistivity_times_mean_free_path_along_best_axis_1e-16_ohm_m2": 88.4, "resistivity_times_mean_free_path_along_worst_axis_1e-16_ohm_m2": 102}, "structure": {"cell": {"a": 9.299, "c": 11.537}, "sites": [["Pb", "3a", 0, 0, 0], ["Mo", "18f", 0.013, 0.1708, 0.4043], ["S", "6c", 0, 0, 0.2451], ["S", "18f", 0.0106, 0.3763, 0.2512]], "relaxed_in": "r²SCAN", "starting_structure": "a measured one from the Crystallography Open Database"}, "ground_state": {"method": "r²SCAN", "program": "dft", "energy_above_hull_meV_per_atom": 0, "magnetic_order": "antiferromagnetic"}, "notes_on_the_results": {"notes": ["The plasma frequency is 0.78 eV in the ab plane and 0.87 along c, with a root mean square of 0.81. On their own k-mesh, these sums have 0.33 states per eV and atom at the Fermi level.", "The resistivity times λ is 102 × 10⁻¹⁶ Ω m² in the ab plane and 88.4 along c, with a harmonic mean of 97.0.", "The remaining notes are on the crystal's structure and ground state.", "Each spin is spread over several atoms or lies between them. The spin density's absolute value adds up to 1.36 μB per formula unit, and the moments within atomic spheres, without their signs, to 0.84. The state that counts as parallel spins has a net moment of 1.39 μB per formula unit. DFT often gives a metal weak moments that the real one lacks, so this one's may not be real.", "The ground state's Fermi level lies about 0.3 eV below a gap of about 1.1 eV, with 4 holes between them for every 30 atoms."]}, "run_times": {"this_property": ["r²SCAN single point with band energies, 6 runs (30 atoms, 216 k-points, spin-polarised): from 2.5 min (bands at 176 k-points) to 9.4 min (bands at 241 k-points) on 16 vCPUs (Intel Xeon), summing to 34 min.", "BoltzTraP2, band interpolation and Boltzmann transport, 3 runs (30 atoms, 16 bands): from 4 s (176 irreducible k-points) to 6 s (482 irreducible k-points) on 4 vCPUs, summing to 16 s.", "Together these used 9.1 vCPU-hours."]}}